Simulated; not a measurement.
{"formula": "BaCuCrS3", "space_group": "Cmcm", "property": "dielectric response", "method": {"name": "PBEsol+U (U = 2.8 eV on Cr) perturbation theory, at 0 K", "program": "dft", "known_error": "In our tests of PBEsol on magnetic insulators, nearly all with a U, the electronic permittivity was typically 17% above the measured one (17 crystals, whose mean errors ran from 5 to 40%), and the static one typically 15% off, mostly too high, and at worst by about 43% (19, many measured at room temperature)."}, "notes": ["The remaining notes are on the crystal's structure and ground state.", "r²SCAN can choose the wrong magnetic order, or give one to a crystal that really has none."], "caution": "The crystal's structure or ground state is in some doubt; see the notes after the results.", "structure": {"cell": {"a": 3.823, "b": 13.205, "c": 9.531}, "sites": [["Ba", "4c", 0, 0.2518, 0.25], ["Cu", "4c", 0, 0.5327, 0.25], ["Cr", "4a", 0, 0, 0], ["S", "4c", 0, 0.9387, 0.25], ["S", "8f", 0, 0.3799, 0.5446]], "relaxed_in": "r²SCAN", "starting_structure": "a calculated one from the Alexandria database"}, "values": {"static_permittivity": null, "electronic_permittivity": null, "ionic_permittivity": null, "refractive_index": null, "principal_refractive_indices": null, "birefringence": null, "reflectance_below_the_gap": null, "electronic_polarisability_Å3_per_formula_unit": null, "static_permittivity_tensor": null, "electronic_permittivity_tensor": null, "born_charges_e": null, "infrared_active_frequencies_cm-1": null, "permittivity_that_each_adds": null, "other_optical_frequencies_cm-1": null, "highest_polar_longitudinal_frequency_cm-1": null}, "ground_state": {"method": "r²SCAN", "program": "dft", "energy_above_hull_meV_per_atom": 21, "magnetic_order": "ferromagnetic"}, "notes_on_the_results": {"notes": ["No permittivity is given. In r²SCAN the gap is under 0.3 eV, so the crystal was relaxed again in PBEsol+U, with a U of 2.8 eV on Cr. These results are for that crystal, and the structure that is given is the one from which it began. The new cell is 3.2% smaller. In PBEsol+U the crystal has no gap, so it screens a steady field completely.", "The remaining notes are on the crystal's structure and ground state.", "Calculated moments can open a gap as narrow as this crystal's in one that is really a metal, as r²SCAN's do in TaSe₂, though a real gap may also be wider."]}, "run_times": {"this_property": ["r²SCAN+U single point, 12 runs (12 atoms, spin-polarised): from 10 s (24 k-points, light settings) to 24 s (48 k-points) on 4 vCPUs, summing to 3.3 min.", "r²SCAN+U single point (12 atoms, 432 k-points, spin-polarised): 18 s on 16 vCPUs (AMD EPYC).", "r²SCAN+U search for the lowest filling of the orbitals, 2 runs (12 atoms, 12 k-points, spin-polarised, light settings): 10 to 13 s each on 4 vCPUs (AMD EPYC).", "r²SCAN+U relaxation, 2 runs (12 atoms, spin-polarised): 14 s (96 k-points, 5 steps) and 18 s (160 k-points, 2 steps) on 16 vCPUs (AMD EPYC).", "PBEsol+U single point, 12 runs (12 atoms, spin-polarised): from 9 s (24 k-points, light settings) to 24 s (48 k-points) on 4 vCPUs, summing to 2.7 min.", "PBEsol+U single point (12 atoms, 432 k-points, spin-polarised): 14 s on 16 vCPUs (AMD EPYC).", "PBEsol+U search for the lowest filling of the orbitals, 2 runs (12 atoms, 12 k-points, spin-polarised, light settings): 8 to 11 s each on 4 vCPUs.", "PBEsol+U relaxation (12 atoms, 160 k-points, spin-polarised, 6 steps): 19 s on 16 vCPUs (AMD EPYC).", "PBEsol+U single point with band energies, 3 runs (12 atoms, 432 k-points, spin-polarised): from 11 s (bands at 11 k-points) to 19 s (bands at 168 k-points) on 16 vCPUs (AMD EPYC), summing to 45 s.", "Together these used 61 vCPU-minutes."]}}